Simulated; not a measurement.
{"formula": "BaLa2MgO5", "space_group": "Immm", "property": "relaxed structure and formation energy", "method": {"name": "r²SCAN", "program": "dft", "known_error": "On oxides and halides in our tests, it missed measured formation enthalpies by 0.07 eV per atom and volumes by 1% on average. Its competing phases and elements may have used any of our builds. Put on one zero, their energies agreed within 0.13 meV per atom in nine of ten, but about one magnetic run in fifty ended in another state."}, "notes": ["A learned potential took the relaxation's first steps, and DFT finished it. No distortion of lower symmetry was looked for, except any that an order of spins or orbitals brings, so the crystal may be unstable against one.", "The hull is built from a list of measured and predicted phases of these elements, in the same method. Most of those were relaxed by a learned potential and then loosely by DFT, which in a few left the potential's cell as it was.", "A label such as O1 counts that element's sites, in the structure's order.", "The formation energy is relative to bcc Ba, double hcp La, hcp Mg and O₂ molecules.", "Our list of phases has no other structure of this formula, so none was compared.", "The gap in r²SCAN is typically 20 to 30% too narrow, by our tests."], "values": {"formation_energy_eV_per_atom": -3.31, "energy_above_hull_meV_per_atom": 20, "cohesive_energy_eV_per_atom": 6.18, "band_gap_eV": 3.04, "gap_is_direct": false, "least_direct_gap_eV": 3.28, "density_g_per_cm3": 6.15, "volume_Å3_per_atom": 15.57, "magnetic_order": "none", "dimensions_of_bonding": 3, "is_polar": false, "nearest_neighbours_Å": {"Mg–O": 1.94, "La–O": 2.41, "Ba–O": 3.01}, "neighbours": {"Ba": "10 O (8 at 3.01 and 2 at 3.03 Å)", "La": "7 O (2 at 2.41, 1 at 2.43 and 4 at 2.54 Å)", "Mg": "6 O (2 at 1.94 and 4 at 2.23 Å, the nearest two 180° apart) [MgO₆ octahedron, uneven bonds, angles 82 to 98°]", "O1": "2 Mg at 1.94 Å (180° apart), 2 La at 2.43 Å and 2 Ba at 3.03 Å", "O2": "1 Mg at 2.23 Å, 3 La (1 at 2.41 and 2 at 2.54 Å) and 2 Ba at 3.01 Å"}, "shortest_distances_of_other_pairs_Å": {"La–Mg": 3.11, "Ba–Mg": 3.6, "La–La": 3.76, "Ba–La": 3.88, "Ba–Ba": 3.89, "Mg–Mg": 3.89}, "lowest_mixture_of_other_formulas": [{"formula": "BaLa2O4", "space_group": "Pnma", "share_of_atoms": 0.778, "formation_energy_eV_per_atom": -3.432, "structure_is_from": "the Materials Project"}, {"formula": "MgO", "space_group": "Fm-3m", "share_of_atoms": 0.222, "formation_energy_eV_per_atom": -2.973, "structure_is_from": "the Materials Project"}], "energy_above_that_mixture_meV_per_atom": 20}, "structure": {"cell": {"a": 3.89, "b": 6.054, "c": 11.904}, "sites": [["Ba", "2a", 0, 0, 0], ["La", "4j", 0.5, 0, 0.2959], ["Mg", "2c", 0.5, 0.5, 0], ["O", "2d", 0.5, 0, 0.5], ["O", "8l", 0, 0.241, 0.3584]], "relaxed_in": "r²SCAN", "before_relaxation": {"source": "a calculated one, made by putting other elements into a structure from the Materials Project or the Crystallography Open Database and relaxing it with the learned potential PET-OMat", "space_group": "Immm", "cell": {"a": 3.927, "b": 6.094, "c": 11.943}, "sites": [["Ba", "2a", 0, 0, 0], ["La", "4j", 0.5, 0, 0.2956], ["Mg", "2c", 0.5, 0.5, 0], ["O", "2d", 0.5, 0, 0.5], ["O", "8l", 0, 0.2408, 0.357]]}}, "notes_on_the_results": {"notes": ["Through its 10 O, Ba shares faces with 2 Ba, 4 La and 4 Mg, edges with 4 La, and corners with 2 Ba and 8 La. Through its 7 O, La shares faces with 2 Ba and 2 Mg, edges with 2 Ba and 6 La, and corners with 4 Ba, 1 La and 2 Mg. Through its 6 O, Mg shares faces with 4 Ba and 4 La, and corners with 4 La and 2 Mg (Mg–O–Mg 180°).", "No moments survive from a start with parallel spins.", "The band gap is indirect, from a point near k = (0, 0.28, 0) to the zone-boundary point k = (0, 0, 1). The least direct gap lies at the zone-boundary point k = (0, 0, 1). Here k is in the reciprocal axes of the conventional cell."]}, "run_times": {"relaxation_and_ground_state": ["The learned potential PET-MAD, first guess at the structure, which DFT may not use (9 atoms): 12 s on 4 vCPUs (AMD EPYC).", "r²SCAN single point, 2 runs (9 atoms): 6 s (64 k-points, spin-polarised) and 10 s (288 k-points) on 4 vCPUs.", "r²SCAN relaxation (9 atoms, 64 k-points, 6 steps): 17 s on 4 vCPUs (Intel Xeon Platinum 8259CL).", "r²SCAN single point with band energies, 2 runs (9 atoms, 64 k-points): 8 s (bands at 24 k-points) and 9 s (bands at 97 k-points) on 4 vCPUs (Intel Xeon).", "Together these used 4.1 vCPU-minutes."]}}